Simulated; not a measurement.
{"guest": "Cu", "face": "tetragonal MoSi₂(110)", "about": "Cu in place of Si, from the face inwards. That bears on whether it gathers at the face of a growing film of MoSi2, or is buried in it. The face was cut from the crystal with a = 3.22, c = 7.87 Å, with Mo and Si outermost.", "method": "Plane-wave PAW DFT in VASP 6.6.1, with its usual datasets at 450 eV. rev-vdW-DF2 made the structures, from the proposals of the learned potential PET-MAD. RPBE, BEEF-vdW and r²SCAN+rVV10 are single points on those, with all lengths scaled to each one's own lattice. The face is an ideal one, in a small cell with no other defect, and energies are electronic unless they say otherwise. The slab is Mo18Si36, 11.4 Å thick with its lowest 18 atoms held, in a cell of 0.54 nm² by 24.9 Å. Its k-mesh is 3×3 for structures and 5×5 for energies, which are extrapolated from a Gaussian smearing of 0.2 eV, and have a dipole correction. The slab's runs have no spin, and each state was tested for a magnet from one start in rev-vdW-DF2. Against rev-vdW-DF2's, lengths are +0.5% in RPBE, +0.0% in BEEF-vdW, -0.5% in r²SCAN+rVV10. The guest is counted from solid Cu, and the atom that it replaces from solid Si, which needn't be in equilibrium with this compound.", "search": "One Si atom was replaced in each of 3 of its planes. At each site, PET-MAD relaxed 32 starts up to 1.5 Å off the site, and DFT the lowest one or two that stayed within 2.4 Å of it and left the other atoms on theirs. Any structure in which whole planes of the film had slid was set aside, even if lower, since these values are for the unfaulted film. The guest may be lower between the atoms, on top of the face, or where a neighbour has filled the site, none of which is sought here, and nor is any barrier.", "known_errors": ["Our check against measurements, mostly quoted ones, had only lone atoms in pure metals, with no halogen and only two on a lattice site. It added the interstitials' zero-point energies. For the deepest H's energy against the enthalpy of solution in the bulk, in 14 cases (H), rev-vdW-DF2 was off by a mean 0.11 eV (24% of their mean size), and by 21% in the changes between them, which met our mark. The first figure is 42% in RPBE, 52% in BEEF-vdW and 23% in r²SCAN+rVV10. For the face's state against the deepest, beside the enthalpy of segregation, in 15 cases (C, S, Si and H), rev-vdW-DF2 was off by a mean 0.29 eV (23% of their mean size), and by 56% in the changes between them, which missed our mark. The first figure is 25% in RPBE, 25% in BEEF-vdW and 30% in r²SCAN+rVV10. Those on a lattice site were off by 0.70 eV (50%) and 0.75 eV (79%), against measurements that we had marked beforehand as weak.", "In random samples, the differences between a case's states and tops moved by a mean 0.01 eV (1% of their mean size) and at most 0.10 eV, in 174 cases, with two more k-points each way in rev-vdW-DF2. Lone atoms' formation energies then moved by a mean 0.01 eV (1% of their mean size) and at most 0.14 eV, in 171 cases. The Bader charges' grid wasn't tested.", "Our DFT code, a second code with its own datasets, differed on the energies between states and tops by a mean 0.02 eV (1% of their mean size) and at most 0.14 eV, in 122 cases, and in r²SCAN+rVV10 by a mean 0.02 eV (1% of their mean size) and at most 0.15 eV, in 122 cases. It didn't repeat the formation energies.", "On lattice sites, a larger slab moved those differences in rev-vdW-DF2 by a mean 0.11 eV (13% of their mean size) and at most 0.53 eV, in 18 cases, and the formation energies by a mean 0.09 eV (5% of their mean size) and at most 0.59 eV, in 20 cases.", "Between the atoms, a larger slab moved those differences in rev-vdW-DF2 by a mean 0.08 eV (4% of their mean size) and at most 0.37 eV, in 9 cases, and the formation energies by a mean 0.05 eV (4% of their mean size) and at most 0.20 eV, in 9 cases.", "With three times the starts, on the same potential, 1 of 119 states and 1 of 15 tops were new or over 0.05 eV lower."], "sites": [{"site_under_the_outermost_atoms_Å": 0.0, "the_guest_lies": "in the site", "formation_energy_eV": {"rev-vdW-DF2": 0.48, "RPBE": 0.41, "BEEF-vdW": 0.39, "r²SCAN+rVV10": 0.58, "range": "0.19 eV, 41% of their mean size", "signs": "agree"}, "energy_over_that_at_4.5_Å_eV": {"rev-vdW-DF2": -1.23, "RPBE": -1.27, "BEEF-vdW": -1.37, "r²SCAN+rVV10": -1.29, "range": "0.14 eV, 11% of their mean size", "signs": "agree"}, "in_rev-vdW-DF2": {"move_off_the_site_Å": 0.2, "height_over_the_clean_face's_outermost_atoms_Å": 0.2, "nearest_neighbours_Å": {"Si": [2.54, 2.59, 2.59, 2.72], "Mo": [2.7, 2.7, 2.7, 2.86]}, "bader_charge_e": -0.07, "largest_move_of_a_film_atom_Å": 0.08, "it_and_its_neighbours_Å": "Cu 0.00 0.00 0.20; Si 1.26 -2.19 -0.04; Si 1.28 2.24 -0.05; Si -2.58 0.02 -0.05; Mo -1.34 2.32 -0.08; Mo 2.69 0.01 -0.09; Mo -1.35 -2.32 -0.09; Si -0.65 1.13 -2.19; Mo 0.67 -1.16 -2.34"}}, {"site_under_the_outermost_atoms_Å": 2.3, "the_guest_lies": "in the site", "formation_energy_eV": {"rev-vdW-DF2": 1.72, "RPBE": 1.69, "BEEF-vdW": 1.74, "r²SCAN+rVV10": 1.85, "range": "0.16 eV, 9% of their mean size", "signs": "agree"}, "energy_over_that_at_4.5_Å_eV": {"rev-vdW-DF2": 0.01, "RPBE": 0.0, "BEEF-vdW": -0.02, "r²SCAN+rVV10": -0.02, "range": "0.03 eV, of values near zero", "signs": "too near zero to tell"}, "in_rev-vdW-DF2": {"move_off_the_site_Å": 0.05, "height_over_the_clean_face's_outermost_atoms_Å": -2.25, "nearest_neighbours_Å": {"Si": [2.42, 2.52, 2.55, 2.55, 2.55], "Mo": [2.67, 2.7, 2.7, 2.7, 2.73]}, "bader_charge_e": -0.2, "largest_move_of_a_film_atom_Å": 0.18, "it_and_its_neighbours_Å": "Cu 0.00 0.00 -2.25; Si -0.62 1.08 -0.17; Si 1.26 -2.18 -2.25; Si -0.63 1.10 -4.45; Si -2.55 0.01 -2.27; Si 1.27 2.21 -2.27; Mo 0.70 -1.21 0.03; Mo -1.35 2.34 -2.31; Mo -1.34 -2.35 -2.30; Mo 2.70 -0.02 -2.30; Mo 0.68 -1.17 -4.62"}}, {"site_under_the_outermost_atoms_Å": 4.5, "the_guest_lies": "in the site", "formation_energy_eV": {"rev-vdW-DF2": 1.71, "RPBE": 1.69, "BEEF-vdW": 1.76, "r²SCAN+rVV10": 1.87, "range": "0.18 eV, 10% of their mean size", "signs": "agree"}, "in_rev-vdW-DF2": {"move_off_the_site_Å": 0.05, "height_over_the_clean_face's_outermost_atoms_Å": -4.56, "nearest_neighbours_Å": {"Si": [2.51, 2.53, 2.53, 2.54, 2.55], "Mo": [2.68, 2.7, 2.71, 2.71, 2.71]}, "bader_charge_e": -0.19, "largest_move_of_a_film_atom_Å": 0.11, "it_and_its_neighbours_Å": "Cu 0.00 0.00 -4.56; Si -0.63 1.09 -6.73; Si 1.27 2.18 -4.55; Si -2.53 -0.01 -4.55; Si 1.27 -2.20 -4.55; Si -0.64 1.10 -2.35; Mo -1.34 2.32 -4.55; Mo 0.68 -1.19 -2.23; Mo 0.69 -1.19 -6.89; Mo -1.34 -2.36 -4.55; Mo 2.71 -0.02 -4.55"}}], "doubts": ["Some of these results are doubtful; see the notes after them."], "notes_on_the_results": {"doubts": ["The state at 4.5 Å may be a magnet, as its test with spin gave no usable energy."]}, "run_times": ["rev-vdW-DF2 single points on a crystal at several volumes in VASP, 3 runs (1 to 3 atoms): 395 to 444 s each on 16 vCPUs (AMD EPYC).", "RPBE single points on a crystal at several volumes in VASP, 3 runs (1 to 3 atoms): 23 to 72 s each on 16 vCPUs (AMD EPYC).", "BEEF-vdW single points on a crystal at several volumes in VASP, 3 runs (1 to 3 atoms): 333 to 454 s each on 16 vCPUs (AMD EPYC).", "r²SCAN+rVV10 single points on a crystal at several volumes in VASP, 3 runs (1 to 3 atoms): 81 to 568 s each on 16 vCPUs (AMD EPYC).", "a search with the learned potential PET-MAD, 4 runs (54 atoms): 32 to 50 s each on 16 vCPUs (AMD EPYC).", "rev-vdW-DF2 relaxation of a slab in VASP, with the learned potential PET-MAD choosing the steps, 5 runs (54 atoms): 353 to 691 s each on 16 vCPUs (AMD EPYC, Intel Xeon).", "rev-vdW-DF2 single point on a slab in VASP, with Bader's charges by critic2, 4 runs (54 atoms): 416 to 781 s each on 16 vCPUs (AMD EPYC).", "RPBE, BEEF-vdW and r²SCAN+rVV10 single points on a slab in VASP, 4 runs (54 atoms): 2,024 to 2,912 s each on 16 vCPUs (AMD EPYC, Intel Xeon).", "rev-vdW-DF2 test for spin in VASP, 4 runs (54 atoms): 1,127 to 5,185 s each on 16 vCPUs (AMD EPYC, Intel Xeon)."]}